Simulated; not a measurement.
{"formula": "MnInBrCl2", "space_group": "P2_1/m", "property": "relaxed structure and formation energy", "method": {"name": "r²SCAN+U+rVV10 (U = 1.7 eV on Mn)", "program": "dft", "known_error": "On oxides and halides with a U in our tests, it missed measured formation enthalpies by 0.03 eV per atom and volumes by 2% on average. Its competing phases and elements may have used any of our builds. Put on one zero, their energies agreed within 0.13 meV per atom in nine of ten, but about one magnetic run in fifty ended in another state."}, "notes": ["A learned potential took the relaxation's first steps, and DFT finished it. No distortion of lower symmetry was looked for, except any that an order of spins or orbitals brings, so the crystal may be unstable against one.", "The hull is built from a list of measured and predicted phases of these elements, in the same method. Most of those were relaxed by a learned potential and then loosely by DFT, which in a few left the potential's cell as it was.", "The energies of the metals with a U, and of O₂, F₂ and Cl₂, each have a shift that is fitted to measured formation enthalpies.", "A label such as Cl1 counts that element's sites, in the structure's order.", "Our list of phases has no other structure of this formula, so none was compared.", "Its gap is called direct or indirect in the zone of the magnetic cell, which is twice as large as the crystal's primitive cell and folds its bands.", "In our tests on five chlorides and bromides, the gap in r²SCAN with a U was up to 1.5 eV too narrow.", "r²SCAN+U+rVV10 can choose the wrong magnetic order, or give one to a crystal that really has none."], "caution": "Some of these results are doubtful; see the notes after them.", "structure": {"cell": {"a": 7.991, "b": 5.1, "c": 7.369, "beta": 108.1}, "sites": [["Mn", "2e", 0.048, 0.25, 0.2048], ["In", "2e", 0.4557, 0.25, 0.7714], ["Br", "2e", 0.7997, 0.25, 0.3416], ["Cl", "2e", 0.3571, 0.25, 0.3577], ["Cl", "2e", 0.9627, 0.25, 0.8532]], "relaxed_in": "r²SCAN+U+rVV10 (U = 1.7 eV on Mn)", "before_relaxation": {"source": "a calculated one from the Alexandria database", "space_group": "P2_1/m", "cell": {"a": 7.864, "b": 5.343, "c": 8.902, "beta": 113.66}, "sites": [["Mn", "2e", 0.0177, 0.25, 0.1608], ["In", "2e", 0.4938, 0.25, 0.7423], ["Br", "2e", 0.7235, 0.25, 0.2001], ["Cl", "2e", 0.3203, 0.25, 0.3607], ["Cl", "2e", 0.978, 0.25, 0.8755]]}}, "values": {"formation_energy_eV_per_atom": -1.207, "energy_above_hull_meV_per_atom": 71, "band_gap_eV": 3.2, "gap_is_direct": false, "least_direct_gap_eV": 3.23, "density_g_per_cm3": 3.73, "volume_Å3_per_atom": 28.54, "magnetic_order": "antiferromagnetic", "kind_of_order_is_decided_in_this_method": true, "net_moment_μB_per_formula_unit": 0.0, "dimensions_of_bonding": 3, "is_polar": false, "nearest_neighbours_Å": {"Mn–Cl": 2.37, "Mn–Br": 2.49, "In–Cl": 2.9}, "neighbours": {"Mn": "4 Cl (1 at 2.37, 1 at 2.47 and 2 at 2.58 Å) and 1 Br at 2.49 Å [MnCl₄Br trigonal bipyramid]", "In": "3 Cl (1 at 2.90 and 2 at 3.25 Å) and 2 Br at 3.21 Å", "Br": "1 Mn at 2.49 Å and 2 In at 3.21 Å", "Cl1": "1 Mn at 2.37 Å and 3 In (1 at 2.90 and 2 at 3.25 Å)", "Cl2": "3 Mn (1 at 2.47 and 2 at 2.58 Å)"}, "shortest_distances_of_other_pairs_Å": {"Mn–Mn": 3.84}, "lowest_mixture_of_other_formulas": [{"formula": "MnCl2", "space_group": "R-3m", "share_of_atoms": 0.6, "formation_energy_eV_per_atom": -1.635, "structure_is_from": "the Materials Project"}, {"formula": "InBr", "space_group": "Cmcm", "share_of_atoms": 0.4, "formation_energy_eV_per_atom": -0.741, "structure_is_from": "the Materials Project"}], "energy_above_that_mixture_meV_per_atom": 71}, "notes_on_the_results": {"notes": ["The crystal's relaxation moved far from the starting structure.", "Through its 1 Br and 4 Cl, Mn shares edges with 2 Mn, and corners with 2 Mn (Mn–Cl–Mn 162°) and 5 In. Through its 2 Br and 3 Cl, In shares edges with 4 In, and corners with 5 Mn.", "The formation energy is relative to Mn's fitted energy, fcc In, solid Br₂ and Cl₂'s fitted energy.", "Occupations of the d shells' natural orbitals, out of 1 for each spin, with U = 1.7 eV on Mn: Mn, majority 1.00 × 4, 0.99 and minority 0.10, 0.07, 0.06, 0.03, 0.02."]}, "run_times": {"relaxation_and_ground_state": ["The learned potential PET-OMat, first guess at the structure, which DFT may not use (10 atoms): 11 s on 4 vCPUs (Intel Xeon).", "r²SCAN+U+rVV10 single point, 7 runs (10 atoms, spin-polarised): from 12 s (36 k-points, light settings) to 18 s (36 k-points) on 4 vCPUs (Intel Xeon), summing to 92 s.", "r²SCAN+U+rVV10 single point, 14 runs (spin-polarised, light settings): from 6 s (20 atoms, 18 k-points) to 14 s (20 atoms, 36 k-points) on 16 vCPUs, summing to 2.0 min.", "r²SCAN+U+rVV10 relaxation, 5 runs (spin-polarised): from 5 s (10 atoms, 36 k-points, 2 steps) to 18 s (20 atoms, 75 k-points, 4 steps) on 16 vCPUs, summing to 60 s.", "r²SCAN+U+rVV10 single point with band energies, 3 runs (20 atoms, 75 k-points, spin-polarised): from 23 s (bands at 15 k-points) to 43 s (bands at 37 k-points) on 16 vCPUs (Intel Xeon), summing to 1.8 min.", "Together these used 83 vCPU-minutes."]}}